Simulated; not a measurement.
{"formula": "TaS2", "space_group": "C2/m", "property": "relaxed structure and formation energy", "method": {"name": "r²SCAN+rVV10", "program": "dft", "known_error": "On layered crystals in our tests, it missed measured formation enthalpies by 0.08 eV per atom and volumes by 1.9% on average. Its competing phases and elements may have used any of our builds. Put on one zero, their energies agreed within 0.13 meV per atom in nine of ten, but about one magnetic run in fifty ended in another state."}, "notes": ["A learned potential took the relaxation's first steps, and DFT finished it. No distortion of lower symmetry was looked for, except any that an order of spins or orbitals brings, so the crystal may be unstable against one.", "The values with spin–orbit coupling rest on a further run, with no atom moved. All the others leave it out.", "The hull is built from a list of measured and predicted phases of these elements, in the same method. Most of those were relaxed by a learned potential and then loosely by DFT, which in a few left the potential's cell as it was.", "In our tests the cohesive energies of 22 transition metals missed by 0.4 eV per atom on average, and a compound carries its elements' errors in proportion.", "The states at the Fermi level are averaged over about 0.1 eV.", "A label such as Ta1 counts that element's sites, in the structure's order.", "The formation energy is relative to bcc Ta and orthorhombic S₈."], "structure": {"cell": {"a": 13.206, "b": 3.366, "c": 8.37, "beta": 109.38}, "sites": [["Ta", "2a", 0, 0, 0], ["Ta", "4i", 0.3421, 0, 0.684], ["S", "4i", 0.022, 0, 0.3076], ["S", "4i", 0.3023, 0, 0.3653], ["S", "4i", 0.3583, 0, 0.9789]], "relaxed_in": "r²SCAN+rVV10", "before_relaxation": {"source": "a calculated one from the Alexandria database", "space_group": "C2/m", "cell": {"a": 14.254, "b": 3.375, "c": 8.831, "beta": 114}, "sites": [["Ta", "2a", 0, 0, 0], ["Ta", "4i", 0.3412, 0, 0.6833], ["S", "4i", 0.0289, 0, 0.2993], ["S", "4i", 0.2968, 0, 0.3726], ["S", "4i", 0.365, 0, 0.9713]]}}, "values": {"formation_energy_eV_per_atom": -1.189, "energy_above_hull_meV_per_atom": 20, "cohesive_energy_eV_per_atom": 6.02, "band_gap_eV": 0.0, "states_at_fermi_level_per_eV_per_atom": 0.38, "unenhanced_sommerfeld_coefficient_mJ_per_K2_per_mol_of_atoms": 0.9, "density_g_per_cm3": 6.96, "volume_Å3_per_atom": 19.5, "magnetic_order": "none", "formation_energy_with_spin_orbit_eV_per_atom": -1.183, "band_gap_with_spin_orbit_eV": 0.0, "states_at_fermi_level_with_spin_orbit_per_eV_per_atom": 0.39, "dimensions_of_bonding": 2, "is_polar": false, "nearest_neighbours_Å": {"Ta–S": 2.41}, "neighbours": {"Ta1": "6 S (4 at 2.48 and 2 at 2.49 Å) and 4 Ta at 3.24 Å [TaS₆ octahedron, angles 84 to 96°]", "Ta2": "6 S at 2.41 to 2.54 Å and 2 Ta at 3.24 Å [TaS₆ octahedron, angles 86 to 99°]", "S1": "3 Ta (2 at 2.44 and 1 at 2.49 Å)", "S2": "3 Ta (2 at 2.47 and 1 at 2.54 Å)", "S3": "3 Ta (1 at 2.41 and 2 at 2.48 Å)"}, "lowest_mixture_of_other_formulas": [{"formula": "Ta27S50", "space_group": "P1", "share_of_atoms": 0.828, "formation_energy_eV_per_atom": -1.245, "structure_is_from": "the Materials Project"}, {"formula": "TaS3", "space_group": "P2_1/m", "share_of_atoms": 0.172, "formation_energy_eV_per_atom": -0.964, "structure_is_from": "the Materials Project"}], "energy_above_that_mixture_meV_per_atom": 8}, "measured": ["Measured on TaS2 (1T, P-3m1): Sommerfeld coefficient 0.467 mJ/(K²·mol of atoms) (quenched; linear fit, low-temperature points deviate upward, low-temperature heat capacity).", "Measured on TaS2 (1T, P-3m1): Sommerfeld coefficient 0.467 mJ/(K²·mol of atoms) (powder, quenched; linear fit, large low-T deviation, may include impurity contribution, low-temperature heat capacity).", "Measured on TaS2 (phase not stated): cohesive energy 5.87 eV per atom.", "Measured on TaS2 (phase not stated): density 6.86 g/cm³.", "Measured on TaS2 (trigonal): density 7.1 g/cm³ (powder, pyknometric).", "Measured on TaS2 (P63/mmc): formation enthalpy -354 kJ/mol (powder, Kubaschewski's thermochemical tables).", "Measured on TaS2 (hexagonal): formation enthalpy -354 kJ/mol (298 K).", "Measured on TaS2 (phase not stated): formation enthalpy -84.6 kcal/mol (298 K).", "Measured on TaS2 (Fmm2): volume 35.06 Å³/atom (diffraction)."], "notes_on_the_results": {"notes": ["Through its 6 S, each Ta shares edges with 6 Ta.", "The strongest bonds, judged by their lengths, form layers, and the shortest contact between those is S–S at 3.44 Å.", "The crystal lies 20 meV per atom above another structure of this formula, a measured one (COD 9007815) in space group P6_3/mmc. That structure has a formation energy of −1.209 eV per atom and 19.5 Å³ per atom, and is listed with 6 atoms in its primitive cell. On its own mesh of k-points, that structure's gap is zero in r²SCAN+rVV10 (a full calculation may find another magnetic order, and a gap that differs by about 1 eV).", "No lower state came from starting with parallel or opposed spins."]}, "run_times": {"relaxation_and_ground_state": ["The learned potential PET-MAD, first guess at the structure, which DFT may not use (9 atoms): 15 s on 4 vCPUs (AMD EPYC).", "r²SCAN+rVV10 single point, 3 runs (9 atoms): from 10 s (225 k-points, light settings) to 13 s (60 k-points, spin-polarised) on 4 vCPUs (AMD EPYC), summing to 33 s.", "r²SCAN+rVV10 single point, 10 runs (light settings): from 5 s (9 atoms, 270 k-points) to 12 s (18 atoms, 120 k-points, spin-polarised) on 16 vCPUs (AMD EPYC), summing to 80 s.", "r²SCAN+rVV10 relaxation, 2 runs (9 atoms): 13 s (480 k-points, 4 steps) and 15 s (225 k-points, 9 steps) on 16 vCPUs (AMD EPYC).", "r²SCAN+rVV10 single point with band energies (9 atoms, 288 k-points, bands at 314 k-points): 11 s on 16 vCPUs (AMD EPYC).", "r²SCAN+rVV10 single point with density of states (9 atoms, 108 k-points, 864-point k-mesh for the density of states): 8 s on 16 vCPUs (AMD EPYC).", "r²SCAN+rVV10+SOC single point with density of states (9 atoms, 108 k-points, 864-point k-mesh for the density of states): 21 s on 16 vCPUs (AMD EPYC).", "Together these used 43 vCPU-minutes."]}}